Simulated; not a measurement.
{"formula": "Ca2Mg5Si8O22(OH)2", "space_group": "C2/m", "property": "the electronic and static permittivities, Born charges and optical vibrations at Γ", "method": {"name": "the dielectric response, starting from the crystal as relaxed in PBEsol", "program": "our DFT code", "run_in": "PBEsol", "as_run": ["Our DFT code calculated the response to a field and the vibrations at Γ by perturbation theory in PBEsol, for the relaxed crystal."], "by_quantity": ["birefringence: PBEsol, of the electrons alone, at long wavelengths; in size", "refractive index: PBEsol, of the electrons alone, at long wavelengths"], "in_general": "Perturbation theory gives the electronic permittivity and, except in most magnets, the Born charges. Where it can't take the ground state's functional, another stands in. Harmonic vibrations give the ions' part. Against measurements, r²SCAN's electronic permittivity was typically 5% off (HSE06's 2%), at worst 31% high or 66% low, and the top frequency 3%. Across 120 crystals, r²SCAN's static permittivity was typically 4% off below 20, and 21% above. Our DFT code gives the electrons' response and force constants. A repeat uses VASP. Our own scripts take slopes where runs give only forces or Berry phases, impose symmetry and sum rules, find the modes, and apply Gonze and Lee's formulas."}, "notes": ["Our DFT code calculated the response to a field and the vibrations at Γ by perturbation theory in PBEsol, for the relaxed crystal."], "values": {"electronic_permittivity": 2.8, "static_permittivity": 7.0, "refractive_index": 1.672, "birefringence": 0.036, "lowest_optical_vibration_at_Γ_in_cm⁻¹": 78, "highest_vibration_at_Γ_without_the_longitudinal_shift_in_cm⁻¹": 3721, "highest_vibration_at_Γ_with_the_longitudinal_shift_in_cm⁻¹": 3721}, "structure": {"cell": {"a": 9.875, "b": 18.044, "c": 5.288, "beta": 104.62}, "sites": [["Ca", "4g", 0, 0.2779, 0], ["Mg", "2c", 0, 0, 0.5], ["Mg", "4g", 0, 0.0878, 0], ["Mg", "4h", 0, 0.1766, 0.5], ["H", "4i", 0.2111, 0, 0.2669], ["Si", "8j", 0.2123, 0.3281, 0.6973], ["Si", "8j", 0.2209, 0.4155, 0.205], ["O", "4i", 0.1096, 0, 0.215], ["O", "4i", 0.3365, 0, 0.7863], ["O", "8j", 0.1104, 0.0864, 0.7166], ["O", "8j", 0.1178, 0.1722, 0.223], ["O", "8j", 0.1338, 0.2513, 0.7112], ["O", "8j", 0.1535, 0.3646, 0.4001], ["O", "8j", 0.1561, 0.3818, 0.9107]], "relaxed_in": "PBEsol", "starting_structure": "a measured one from the Crystallography Open Database"}, "notes_on_the_results": {"notes": ["Electronic permittivity ε∞, with the ions held: 2.80 along b, and from 2.73 to 2.86 in the plane of a and c, with a mean of 2.80. Well below the gap and above the vibrations, the mean gives a refractive index of 1.672, and the birefringence is 0.036.", "Born charges in e, as means over directions, with their range over an element's sites: Ca +2.43, Mg +2.03 to +2.10, H +0.39, Si +3.10 to +3.23, O −1.78 to −1.37.", "Static permittivity, with the ions free and the cell held: 6.74 along b, and from 6.49 to 7.76 in the plane of a and c, with a mean of 7.00. Of the 4.20 that the ions add to the mean, 0.68 comes from the vibration at 433 cm⁻¹ (kinetic energy 65% O, 19% Si and 14% Mg), 0.52 from that at 438 cm⁻¹ (66% O, 21% Si and 12% Mg) and 0.45 from that at 131 cm⁻¹ (61% Ca and 31% O). The polar vibrations' mean frequency, weighted by what each adds and taken over inverse squares, is 256 cm⁻¹.", "Optical vibrations at Γ, without the longitudinal shift, run from 78 to 3721 cm⁻¹, and number 120. The lowest one's kinetic energy is 47% O, 27% Si and 24% Ca, and the highest one's 94% H. With the field that a long polar wave brings, the highest frequency in any direction is 3721 cm⁻¹."]}, "run_times": {"this_calculation": ["Our DFT code, PBEsol DFPT Γ-point phonons, permittivity and Born charges with their ground state (41 atoms, 24 k-points, further k-points of its own for the field's response): 1.9 min on 16 vCPUs (Intel Xeon)."]}}